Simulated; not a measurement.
{"case": "W in place of Ti at the interface of TiN(001) on Si(001)", "method": "The results below are calculated by density functional theory, and not measured. Each follows the name of its functional. The learned potential PET-MAD relaxed 59 starting structures. From its lowest, r²SCAN in our DFT code (PAW, 500 eV, Gaussian smearing of 0.1 eV) relaxed 13 to 0.02 eV/Å on a shifted 3×3 k-mesh, and gave the listed sites' values on 5×5. The slab has a dipole correction. Its two ends are held, at the distance that PET-MAD's relaxation or else the clean cell gave, unless r²SCAN's stress across it was over 0.3 GPa and so reset that. HSE06, also in our DFT code, ran on the whole cell at r²SCAN's structures. Its value is its difference from r²SCAN on 2×2, added to r²SCAN's. Taking that on 2×2 with another shift instead moves the energies and shifts that are given by up to 0.04 eV. For 3 of HSE06's sites our DFT code warned that a state with a gap or unpaired electrons might lie lower, which wasn't pursued. Band edges are the bulk crystal's in the same functional, placed in the cell by the potential at its atoms. For the lower density, only each region's lowest site, and any undistorted rival of a distorted one, were relaxed again by r²SCAN in a wider cell, with spin where they had it and values on 3×3. The meshes leave a change of under about 0.03 eV between the densities unresolved. A site has spin only where a moment is given. Nothing has spin–orbit coupling.", "check_against_measurements": "This method failed its check against measurements: r²SCAN missed 14 segregation and partition energies at silicides and germanides by 0.46 eV (root mean square), against 0.28 eV for guessing zero, though nearly all of those rest on one study each and about half weren't at equilibrium. Its shifts at the lowest site missed 22 measured changes in the effective barrier, mostly at unknown densities of dopant, by 0.26 eV, against 0.29 eV for guessing no change, and had the right sign for only 11 of the 15 that were 0.1 eV or more. No measurement tested the segregation energy from the semiconductor's interior, which site is lowest, the barriers themselves, or any value in HSE06 or at the lower density.", "numerical_checks": "In 24 cases at contacts, r²SCAN single points in VASP came within 0.08 eV of our DFT code's for one segregation energy each and any shift, and a finer k-mesh moved those by up to 0.04 eV. A longer search found no lower site for that energy but for a form of Se in Si that only a dense sheet can take. A slab thinner by a fifth moved four dopants' energies at one contact by up to 0.07 eV from the semiconductor's interior and 0.13 eV from the metal's.", "limits": "This is one ordered interface at 0 K, with one dopant atom in each cell. It has no steps, dislocations, vacancies, clusters or second phases, which can dominate a real sample, and nothing tests whether so much of the dopant would dissolve.", "interface": "Calculated figures here are r²SCAN's, unless another method is named. TiN (rock salt, space group Fm-3m, with a = 4.23 Å before straining) is laid with its (001) face on Si(001), and its [1 0 0] direction along the semiconductor's [3 1 0]. The semiconductor has r²SCAN's own lattice, and the contact is strained to fit it, by +1.7% both along that direction and across it. That leaves it under a mean tension of 7.1 GPa, which a relaxed film lacks. That stress lowers a dopant's energy inside the contact by about 0.22 eV for each 5 Å³ that it adds, and does the opposite for one that shrinks the crystal. This orientation was picked because it fits a small cell, and needn't be the one in which a real film grows. The Si ends in a plane of 5 Si, with 2 bonds between those atoms. The next plane has 8 Ti and 8 N, and the one over it 8 Ti and 8 N. The bonds from the semiconductor to the contact, up to 1.2 times the sum of the covalent radii, are 6 Si–Ti of 2.56 to 2.91 Å and 2 Si–N of 1.84 to 1.86 Å. The slab has 30 Å of the semiconductor under 15 Å of the contact. The contact's far face is held on the strained crystal's sites, and is bare. Hydrogen closes every bond of the semiconductor's far face. The learned potential PET-MAD searched over where the contact begins and how the two lie, and r²SCAN relaxed 2 of its lowest structures. The lowest of those was taken. Short anneals with that potential then found no lower arrangement of the same atoms, and in r²SCAN another is only 0.18 eV higher. The search may have missed a lower structure, and kept only abrupt ones, so any mixing or further reaction of the two crystals is left out. The structure wasn't compared with a measured one.", "definitions": "The segregation energy is that of the cell with W on the lowest site found at the interface, less that with it on the lowest found in one side's interior, both in place of Ti. It is negative where the dopant prefers the interface, which reaches from about 3.0 Å under the boundary to 4.3 Å over it. The boundary is the height at which Si, below, meets TiN. The energies in sites count from that lowest site at the interface. Every cell is neutral and has one dopant, so in an interior too the dopants form a sheet. Its carriers can pass to the other side, 1 to 2 nm away, so that reference isn't a bulk crystal's at a set Fermi level. The shift is the doped cell's barrier for electrons less the clean cell's, from the electrostatic potential at the deep atoms of each side, so that it includes any band bending in the first 1 to 2 nm. The barrier for holes changes by as much the other way. A barrier lies between the Fermi level and a band edge of bulk Si, and is negative where the Fermi level is in that band. It wasn't tried in place of Si or N or as an interstitial, where it may lie lower.", "warnings": ["HSE06 had a coarse k-mesh here, on which other contacts' shifts were up to about 0.1 eV off.", "In r²SCAN the fit leaves TiN under a mean tension of 7.1 GPa, which can move a misfitting dopant's energy there by tenths of an eV from a relaxed film's.", "Some of these results are doubtful; see the notes after them."], "dopant_density_in_1e14_per_cm2": 1.35, "segregation_energy_eV": {"from the interior of TiN": {"r2SCAN": -0.93, "HSE06": -0.86}}, "electron_barrier_shift_eV": {"r2SCAN": -0.02, "HSE06": -0.03}, "lowest_site_at_the_interface": {"relaxed_in": "r2SCAN", "place": "the first atomic layer of TiN", "sort": "in place of Ti", "height_over_the_boundary_A": 1.2, "neighbours": "5 N at 2.14 to 2.22 Å and 1 Si at 2.54 Å", "replaces_atom": 168}, "barriers_eV": {"r2SCAN": {"clean": {"for electrons": 0.54, "for holes": 0.24}, "doped": {"for electrons": 0.52, "for holes": 0.26}}, "HSE06": {"clean": {"for electrons": 0.68, "for holes": 0.47}, "doped": {"for electrons": 0.65, "for holes": 0.5}}}, "at_a_lower_density_in_r2SCAN": {"dopant_density_in_1e14_per_cm2": 0.67, "segregation_energy_eV": {"from the interior of TiN": -0.94}, "electron_barrier_shift_eV": -0.01, "neighbours_at_the_interface": "5 N at 2.14 to 2.22 Å and 1 Si at 2.55 Å"}, "sites": [{"relaxed_in": "r2SCAN", "place": "the first atomic layer of TiN", "sort": "in place of Ti", "height_over_the_boundary_A": 0.9, "neighbours": "5 N at 2.09 to 2.35 Å and 2 Si at 2.57 to 2.62 Å", "replaces_atom": 144, "counts_as_the_interface": true, "energy_eV": {"r2SCAN": 0.3}, "electron_barrier_shift_eV": {"r2SCAN": -0.08}}, {"relaxed_in": "r2SCAN", "place": "the first atomic layer of TiN", "sort": "in place of Ti", "height_over_the_boundary_A": 1.2, "neighbours": "5 N at 2.04 to 2.35 Å and 1 Si at 2.55 Å", "replaces_atom": 162, "counts_as_the_interface": true, "energy_eV": {"r2SCAN": 0.3}, "electron_barrier_shift_eV": {"r2SCAN": 0.13}}, {"relaxed_in": "r2SCAN", "place": "the first atomic layer of TiN", "sort": "in place of Ti", "height_over_the_boundary_A": 1.2, "neighbours": "5 N at 2.14 to 2.22 Å and 1 Si at 2.54 Å", "replaces_atom": 168, "counts_as_the_interface": true, "energy_eV": {"r2SCAN": 0.0, "HSE06": 0.0}, "electron_barrier_shift_eV": {"r2SCAN": -0.02, "HSE06": -0.03}}, {"relaxed_in": "r2SCAN", "place": "the first atomic layer of TiN", "sort": "in place of Ti", "height_over_the_boundary_A": 1.2, "neighbours": "5 N at 2.10 to 2.20 Å and 1 Si at 2.53 Å", "replaces_atom": 138, "counts_as_the_interface": true, "energy_eV": {"r2SCAN": 0.0, "HSE06": -0.06}, "electron_barrier_shift_eV": {"r2SCAN": -0.02, "HSE06": -0.03}}, {"relaxed_in": "r2SCAN", "place": "the interior of TiN", "sort": "in place of Ti", "height_over_the_boundary_A": 7.5, "neighbours": "6 N at 2.12 to 2.19 Å", "replaces_atom": 174, "counts_as_the_interface": false, "energy_eV": {"r2SCAN": 0.93, "HSE06": 0.86}}, {"relaxed_in": "r2SCAN", "place": "the interior of TiN", "sort": "in place of Ti", "height_over_the_boundary_A": 9.5, "neighbours": "6 N at 2.14 to 2.21 Å", "replaces_atom": 226, "counts_as_the_interface": false, "energy_eV": {"r2SCAN": 0.94}}], "change_in_an_electrons_potential_energy": {"about": "In r²SCAN, with the dopant on that lowest site: the median over the other atoms in slices of 4 Å, against the deep atoms of Si.", "height_over_the_boundary_A": [-30, -26, -21, -18, -15, -11, -6, -2, 2, 6, 11, 15], "eV": [0.0, 0.0, 0.0, 0.0, 0.0, 0.0, 0.0, 0.01, 0.01, 0.02, 0.02, 0.03]}, "structures": {"about": "Cartesian positions in Å, both relaxed in r²SCAN. The doped one has the lowest site at the interface, and began from PET-MAD's relaxed structure. Atoms count from 1.", "cell": [[3.8496, 7.6993, 0.0], [-7.6993, 3.8496, 0.0], [0.0, 0.0, 61.0836]], "boundary_z": 38.74, "held_atoms": [1, 2, 9, 10, 17, 18, 25, 26, 33, 34, 41, 42, 43, 44, 45, 46, 47, 48, 49, 50, 180, 181, 182, 183, 190, 191, 192, 193, 200, 201, 202, 203, 210, 211, 212, 213, 220, 221, 222, 223, 230, 231, 232, 233, 240, 241, 242, 243, 250, 251, 252, 253], "clean": ["Si 1.914 4.133 7.873", "Si -3.861 3.785 9.159", "Si -3.861 5.714 10.517", "Si -1.936 1.902 11.876", "Si -1.936 3.827 13.236", "Si -3.861 11.524 14.596", "Si -0.011 1.899 15.957", "Si -1.936 9.599 17.317", "Si 1.914 7.982 7.873", "Si -3.861 7.634 9.159", "Si -3.861 9.564 10.517", "Si -1.936 5.752 11.876", "Si -1.936 7.677 13.236", "Si -0.011 3.824 14.596", "Si -0.011 5.749 15.957", "Si -5.786 5.750 17.317", "Si -1.936 4.133 7.873", "Si -3.861 11.484 9.159", "Si -0.011 1.864 10.517", "Si -1.936 9.601 11.876", "Si -5.786 3.827 13.236", "Si -0.011 7.674 14.596", "Si -0.011 9.599 15.957", "Si 1.914 5.750 17.317", "Si -1.936 7.982 7.873", "Si -0.011 3.785 9.159", "Si -0.011 5.714 10.518", "Si -5.786 5.752 11.876", "Si 1.914 3.827 13.236", "Si -3.861 3.824 14.596", "Si -3.861 5.749 15.957", "Si -1.936 1.900 17.317", "Si -5.786 4.133 7.873", "Si -0.011 7.634 9.159", "Si -0.011 9.563 10.517", "Si 1.914 5.752 11.876", "Si 1.914 7.677 13.236", "Si -3.861 7.674 14.596", "Si -3.861 9.599 15.957", "Si -1.936 5.750 17.317", "H 1.915 5.606 7.671", "H -5.786 7.416 6.500", "H -1.936 1.756 7.670", "H 1.914 7.415 6.500", "H -1.935 3.566 6.500", "H -1.937 5.606 7.671", "H -1.935 9.455 7.669", "H -1.936 7.415 6.500", "H -5.785 5.606 7.670", "H -5.785 3.566 6.500", "Si -5.786 3.825 18.677", "Si -0.011 7.674 20.039", "Si -0.011 9.599 21.399", "Si 1.915 5.751 22.760", "Si 1.915 7.676 24.121", "Si -3.861 7.675 25.482", "Si -3.862 9.599 26.844", "Si -1.931 5.741 28.196", "Si -1.934 7.659 29.558", "Si -0.016 3.816 30.934", "Si 1.914 3.825 18.678", "Si -3.861 3.825 20.038", "Si -3.861 5.749 21.398", "Si -1.936 1.901 22.760", "Si -1.936 3.825 24.122", "Si -3.859 11.525 25.483", "Si -0.005 1.902 26.842", "Si -1.939 9.595 28.207", "Si -5.783 3.824 29.566", "Si -0.009 7.675 30.918", "Si 1.913 7.675 18.677", "Si -3.861 7.674 20.038", "Si -3.861 9.600 21.397", "Si -1.937 5.749 22.760", "Si -1.938 7.676 24.118", "Si -0.008 3.824 25.478", "Si -0.011 5.751 26.834", "Si -5.781 5.755 28.209", "Si 1.908 3.840 29.565", "Si -3.853 3.817 30.923", "Si -1.936 3.825 18.677", "Si 3.838 7.675 20.037", "Si -0.012 1.901 21.398", "Si -1.937 9.600 22.758", "Si -5.787 3.825 24.118", "Si -0.014 7.677 25.477", "Si -0.017 9.600 26.839", "Si 1.908 5.758 28.200", "Si 1.912 7.689 29.554", "Si -3.861 7.680 30.913", "Si -1.936 7.675 18.678", "Si -0.011 3.826 20.038", "Si -0.011 5.750 21.400", "Si -5.786 5.750 22.758", "Si -5.783 7.674 24.118", "Si -3.864 3.826 25.480", "Si -3.860 5.749 26.842", "Si -1.937 1.904 28.191", "Si -1.932 3.818 29.560", "Si 3.833 7.691 30.916", "Si -0.006 5.750 32.273", "Si -5.789 5.695 33.697", "Si -5.741 7.621 35.017", "Si -3.733 3.901 36.482", "Si -2.963 5.871 37.786", "Si -0.008 9.591 32.292", "Si 1.953 5.672 33.599", "Si 1.962 7.546 34.968", "Si -3.819 7.685 36.459", "Si -4.519 9.461 37.886", "Si -3.897 5.752 32.265", "Si -1.945 1.863 33.666", "Si -1.974 3.901 34.882", "Si 3.793 7.596 36.510", "Si -0.721 1.951 37.392", "Si -3.832 9.616 32.261", "Si -1.969 5.829 33.581", "Si -1.963 7.769 34.954", "Si -0.063 3.838 36.191", "Si -0.361 5.757 37.490", "Si -0.013 1.894 32.314", "Si -1.927 9.694 33.662", "Si -5.761 3.837 35.187", "Si -0.009 7.681 36.215", "Si -3.103 1.850 37.394", "Ti -3.265 11.116 39.940", "N -3.273 6.156 39.576", "Ti -4.254 9.092 41.889", "N -4.216 4.264 41.935", "Ti -5.172 7.151 44.004", "N -1.339 10.040 44.079", "Ti -2.174 8.205 39.939", "N -2.282 3.321 39.925", "Ti -3.243 6.187 41.915", "N 0.590 9.084 41.991", "Ti -4.233 4.269 44.041", "N -0.373 7.150 44.073", "Ti 0.635 9.079 39.910", "N 0.604 4.201 39.901", "Ti -0.355 7.158 41.972", "N -0.377 2.329 41.990", "Ti -1.345 5.231 44.060", "N 2.508 8.107 44.085", "Ti 1.414 6.198 39.751", "N -6.136 5.215 39.842", "Ti 0.592 4.277 41.978", "N -3.269 11.005 41.937", "Ti -0.367 2.331 44.083", "N -4.231 9.076 44.028", "Ti -5.302 7.080 39.928", "N -1.349 10.057 39.869", "Ti -6.168 5.240 41.971", "N -2.304 8.118 41.919", "Ti -3.266 10.995 44.045", "N -3.260 6.191 44.039", "Ti -4.230 4.161 39.938", "N -0.396 7.240 39.908", "Ti -1.325 10.029 41.971", "N -1.330 5.224 41.949", "Ti -2.305 8.112 44.018", "N -2.299 3.304 44.088", "Ti -1.272 5.145 39.907", "N 2.490 8.087 39.914", "Ti -2.272 3.283 42.001", "N 1.547 6.181 41.914", "Ti 0.589 9.085 44.088", "N 0.589 4.263 44.076", "Ti -0.381 2.341 39.912", "N -4.165 9.104 39.673", "Ti 2.481 8.090 41.983", "N -5.184 7.148 41.913", "Ti 1.546 6.180 44.089", "N -6.149 5.225 44.077", "Ti -6.142 5.226 46.181", "N -2.302 8.113 46.146", "Ti -3.265 11.001 48.260", "N -3.265 6.190 48.271", "Ti -4.226 9.077 50.367", "N -4.226 4.264 50.373", "Ti -5.188 7.151 52.482", "N -1.338 10.038 52.482", "Ti -6.150 5.226 54.584", "N -2.300 8.113 54.584", "Ti -1.346 10.042 46.184", "N -1.339 5.227 46.161", "Ti -2.299 8.114 48.263", "N -2.303 3.304 48.284", "Ti -3.263 6.188 50.359", "N 0.586 9.075 50.373", "Ti -4.225 4.263 52.482", "N -0.376 7.151 52.482", "Ti -1.338 10.038 54.584", "N -1.338 5.226 54.584", "Ti -2.306 3.307 46.174", "N 1.550 6.188 46.165", "Ti 0.587 9.073 48.261", "N 0.589 4.264 48.280", "Ti -0.374 7.151 50.381", "N -0.375 2.339 50.373", "Ti -1.338 5.226 52.482", "N 2.512 8.113 52.482", "Ti -2.300 3.301 54.584", "N 1.549 6.188 54.584", "Ti 2.517 8.108 46.173", "N -5.186 7.152 46.142", "Ti 1.548 6.187 48.251", "N -6.147 5.226 48.279", "Ti 0.587 4.264 50.379", "N -3.262 11.000 50.373", "Ti -0.376 2.339 52.482", "N -4.225 9.076 52.482", "Ti 2.512 8.113 54.584", "N -5.188 7.151 54.584", "Ti -4.223 9.068 46.177", "N -4.225 4.265 46.152", "Ti -5.189 7.150 48.266", "N -1.340 10.038 48.279", "Ti -6.152 5.225 50.368", "N -2.301 8.113 50.373", "Ti -3.263 11.000 52.482", "N -3.263 6.188 52.482", "Ti -4.225 9.076 54.584", "N -4.225 4.264 54.584", "Ti -3.266 6.192 46.184", "N 0.586 9.075 46.175", "Ti -4.225 4.263 48.262", "N -0.379 7.150 48.282", "Ti -1.337 10.037 50.367", "N -1.339 5.226 50.372", "Ti -2.300 8.113 52.482", "N -2.300 3.301 52.482", "Ti -3.263 6.188 54.584", "N 0.587 9.076 54.584", "Ti -0.383 7.153 46.168", "N -0.375 2.338 46.175", "Ti -1.338 5.227 48.262", "N 2.513 8.112 48.284", "Ti -2.300 3.300 50.382", "N 1.549 6.188 50.369", "Ti 0.587 9.076 52.482", "N 0.587 4.263 52.482", "Ti -0.376 7.151 54.584", "N -0.376 2.339 54.584", "Ti 0.592 4.261 46.172", "N -3.265 10.998 46.151", "Ti -0.376 2.342 48.261", "N -4.224 9.073 48.274", "Ti 2.510 8.113 50.382", "N -5.187 7.150 50.374", "Ti 1.549 6.188 52.482", "N -6.150 5.226 52.482", "Ti 0.587 4.264 54.584", "N -3.263 11.000 54.584"], "doped": ["Si 1.914 4.133 7.868", "Si -3.861 3.785 9.154", "Si -3.859 5.714 10.513", "Si -1.934 1.904 11.872", "Si -1.933 3.830 13.232", "Si -3.858 11.527 14.593", "Si -0.007 1.904 15.953", "Si -1.932 9.605 17.314", "Si 1.914 7.982 7.868", "Si -3.861 7.634 9.154", "Si -3.859 9.564 10.513", "Si -1.934 5.754 11.872", "Si -1.933 7.679 13.232", "Si -0.008 3.828 14.593", "Si -0.007 5.754 15.953", "Si -5.781 5.755 17.314", "Si -1.936 4.133 7.868", "Si -3.861 11.484 9.154", "Si -0.010 1.865 10.513", "Si -1.934 9.603 11.872", "Si -5.783 3.830 13.232", "Si -0.008 7.678 14.593", "Si -0.007 9.603 15.953", "Si 1.918 5.755 17.314", "Si -1.936 7.982 7.868", "Si -0.011 3.785 9.154", "Si -0.010 5.714 10.513", "Si -5.784 5.754 11.872", "Si 1.916 3.830 13.232", "Si -3.858 3.828 14.593", "Si -3.857 5.754 15.953", "Si -1.932 1.906 17.314", "Si -5.786 4.133 7.868", "Si -0.011 7.634 9.154", "Si -0.010 9.564 10.513", "Si 1.915 5.754 11.872", "Si 1.916 7.679 13.232", "Si -3.858 7.678 14.593", "Si -3.857 9.603 15.953", "Si -1.932 5.755 17.314", "H 1.915 5.606 7.666", "H -5.786 7.416 6.495", "H -1.936 1.756 7.664", "H 1.914 7.415 6.495", "H -1.935 3.566 6.495", "H -1.937 5.606 7.666", "H -1.935 9.455 7.664", "H -1.936 7.415 6.495", "H -5.785 5.606 7.665", "H -5.785 3.566 6.495", "Si -5.781 3.831 18.675", "Si -0.006 7.682 20.036", "Si -0.005 9.607 21.396", "Si 1.921 5.760 22.758", "Si 1.922 7.685 24.119", "Si -3.853 7.686 25.480", "Si -3.854 9.610 26.843", "Si -1.922 5.753 28.195", "Si -1.925 7.671 29.557", "Si -0.004 3.831 30.935", "Si 1.919 3.831 18.675", "Si -3.855 3.832 20.035", "Si -3.854 5.757 21.396", "Si -1.929 1.910 22.757", "Si -1.929 3.834 24.120", "Si -3.851 11.535 25.481", "Si 0.003 1.913 26.840", "Si -1.930 9.608 28.205", "Si -5.772 3.837 29.565", "Si 0.000 7.689 30.916", "Si 1.918 7.681 18.675", "Si -3.856 7.682 20.035", "Si -3.855 9.608 21.395", "Si -1.930 5.758 22.758", "Si -1.930 7.685 24.116", "Si 0.000 3.835 25.476", "Si -0.002 5.762 26.832", "Si -5.772 5.767 28.208", "Si 1.918 3.852 29.564", "Si -3.842 3.832 30.924", "Si -1.931 3.831 18.675", "Si 3.844 7.683 20.035", "Si -0.005 1.909 21.396", "Si -1.930 9.609 22.755", "Si -5.780 3.835 24.116", "Si -0.005 7.688 25.476", "Si -0.008 9.612 26.838", "Si 1.916 5.770 28.199", "Si 1.921 7.702 29.553", "Si -3.851 7.694 30.913", "Si -1.931 7.681 18.675", "Si -0.006 3.833 20.036", "Si -0.005 5.758 21.397", "Si -5.779 5.759 22.756", "Si -5.776 7.684 24.116", "Si -3.857 3.836 25.478", "Si -3.852 5.760 26.840", "Si -1.928 1.918 28.190", "Si -1.922 3.832 29.561", "Si 3.844 7.704 30.914", "Si 0.008 5.767 32.275", "Si -5.779 5.710 33.696", "Si -5.734 7.636 35.016", "Si -3.723 3.913 36.472", "Si -2.954 5.877 37.773", "Si 0.000 9.605 32.291", "Si 1.967 5.691 33.604", "Si 1.977 7.566 34.975", "Si -3.810 7.698 36.454", "Si -4.514 9.470 37.877", "Si -3.885 5.766 32.267", "Si -1.935 1.875 33.661", "Si -1.964 3.912 34.874", "Si 3.805 7.627 36.528", "Si -0.691 1.993 37.443", "Si -3.822 9.630 32.260", "Si -1.955 5.845 33.582", "Si -1.951 7.786 34.955", "Si -0.057 3.856 36.190", "Si -0.370 5.776 37.483", "Si -0.002 1.907 32.311", "Si -1.919 9.711 33.661", "Si -5.757 3.853 35.188", "Si 0.005 7.703 36.219", "Si -3.086 1.872 37.396", "Ti -3.268 11.098 39.926", "N -3.263 6.149 39.566", "Ti -4.270 9.101 41.887", "N -4.223 4.261 41.932", "Ti -5.174 7.147 44.006", "N -1.343 10.036 44.076", "Ti -2.181 8.191 39.945", "N -2.288 3.315 39.921", "Ti -3.232 6.165 41.910", "N 0.590 9.079 41.983", "Ti -4.244 4.273 44.050", "N -0.376 7.148 44.067", "Ti 0.626 9.074 39.902", "N 0.624 4.216 39.872", "Ti -0.340 7.148 41.971", "N -0.387 2.335 42.084", "Ti -1.347 5.229 44.056", "N 2.503 8.094 44.084", "Ti 1.403 6.174 39.731", "N -6.099 5.187 39.773", "Ti 0.554 4.238 41.963", "N -3.275 11.003 41.931", "Ti -0.362 2.324 44.107", "N -4.233 9.072 44.024", "Ti -5.288 7.083 39.914", "N -1.355 10.040 39.867", "Ti -6.207 5.244 41.929", "N -2.310 8.112 41.918", "Ti -3.267 10.991 44.049", "N -3.262 6.187 44.036", "Ti -4.275 4.169 39.926", "N -0.402 7.235 39.906", "Ti -1.314 10.024 41.971", "N -1.329 5.213 41.940", "Ti -2.312 8.109 44.014", "N -2.310 3.304 44.084", "Ti -1.281 5.129 39.897", "N 2.479 8.072 39.886", "Ti -2.253 3.263 41.986", "N 1.545 6.176 41.917", "Ti 0.585 9.081 44.088", "N 0.592 4.268 44.076", "W -0.323 2.290 39.941", "N -4.167 9.089 39.665", "Ti 2.490 8.131 41.969", "N -5.188 7.140 41.903", "Ti 1.550 6.176 44.092", "N -6.148 5.219 44.064", "Ti -6.141 5.224 46.193", "N -2.304 8.111 46.142", "Ti -3.268 11.003 48.254", "N -3.265 6.189 48.269", "Ti -4.225 9.076 50.370", "N -4.226 4.263 50.371", "Ti -5.188 7.151 52.482", "N -1.338 10.038 52.482", "Ti -6.150 5.226 54.584", "N -2.300 8.113 54.584", "Ti -1.351 10.035 46.175", "N -1.343 5.226 46.162", "Ti -2.298 8.113 48.259", "N -2.304 3.302 48.288", "Ti -3.263 6.189 50.358", "N 0.585 9.074 50.370", "Ti -4.225 4.263 52.482", "N -0.376 7.151 52.482", "Ti -1.338 10.038 54.584", "N -1.338 5.226 54.584", "Ti -2.312 3.310 46.179", "N 1.548 6.185 46.161", "Ti 0.590 9.072 48.260", "N 0.587 4.263 48.283", "Ti -0.376 7.150 50.386", "N -0.375 2.339 50.373", "Ti -1.338 5.226 52.482", "N 2.512 8.113 52.482", "Ti -2.300 3.301 54.584", "N 1.549 6.188 54.584", "Ti 2.514 8.102 46.181", "N -5.186 7.149 46.140", "Ti 1.546 6.191 48.247", "N -6.149 5.225 48.286", "Ti 0.587 4.263 50.377", "N -3.263 10.998 50.369", "Ti -0.376 2.339 52.482", "N -4.225 9.076 52.482", "Ti 2.512 8.113 54.584", "N -5.188 7.151 54.584", "Ti -4.225 9.064 46.172", "N -4.229 4.264 46.146", "Ti -5.194 7.147 48.261", "N -1.341 10.036 48.278", "Ti -6.151 5.224 50.371", "N -2.302 8.112 50.370", "Ti -3.263 11.000 52.482", "N -3.263 6.188 52.482", "Ti -4.225 9.076 54.584", "N -4.225 4.264 54.584", "Ti -3.268 6.195 46.180", "N 0.582 9.073 46.177", "Ti -4.226 4.260 48.253", "N -0.381 7.149 48.282", "Ti -1.339 10.035 50.372", "N -1.339 5.226 50.370", "Ti -2.300 8.113 52.482", "N -2.300 3.301 52.482", "Ti -3.263 6.188 54.584", "N 0.587 9.076 54.584", "Ti -0.386 7.147 46.159", "N -0.377 2.336 46.170", "Ti -1.337 5.222 48.261", "N 2.511 8.111 48.288", "Ti -2.301 3.301 50.385", "N 1.549 6.187 50.368", "Ti 0.587 9.076 52.482", "N 0.587 4.263 52.482", "Ti -0.376 7.151 54.584", "N -0.376 2.339 54.584", "Ti 0.594 4.262 46.181", "N -3.267 10.995 46.152", "Ti -0.379 2.337 48.248", "N -4.225 9.071 48.273", "Ti 2.510 8.112 50.384", "N -5.187 7.150 50.371", "Ti 1.549 6.188 52.482", "N -6.150 5.226 52.482", "Ti 0.587 4.264 54.584", "N -3.263 11.000 54.584"]}, "notes_on_the_results": {"warnings": ["HSE06 puts another of the sites 0.06 eV under r²SCAN's lowest, which the main values keep."]}, "run_times": ["r²SCAN relaxation in our DFT code, 14 runs (253 atoms): 793 to 1,514 s each on 16 vCPUs (AMD EPYC).", "search of the dopant's sites with the learned potential PET-MAD (253 atoms): 534 s on 16 vCPUs (AMD EPYC).", "r²SCAN single point in our DFT code, 8 runs (253 to 506 atoms): 496 to 668 s each on 32 vCPUs (AMD EPYC).", "HSE06 single point in our DFT code, 8 runs (253 atoms): 295 to 371 s each on 32 vCPUs (AMD EPYC).", "r²SCAN single point in our DFT code, 8 runs (253 atoms): 174 to 212 s each on 16 vCPUs (AMD EPYC).", "r²SCAN relaxation in our DFT code, 3 runs (506 atoms): 919 to 1,391 s each on 32 vCPUs (AMD EPYC).", "run in our DFT code that needed a larger machine, 2 runs (506 atoms): 1,078 to 1,094 s each on 32 vCPUs (AMD EPYC).", "r²SCAN single point in our DFT code, 2 runs (506 atoms): 799 to 808 s each on 60 vCPUs (Intel Xeon).", "r²SCAN band edges of a bulk crystal in our DFT code, 2 runs (2 atoms): 5 s each on 16 vCPUs (AMD EPYC).", "HSE06 band edges of a bulk crystal in our DFT code (2 atoms): 7 s on 16 vCPUs (AMD EPYC)."]}